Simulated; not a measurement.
{"subject": "Diffusion of one Mo adatom on two layers of pseudomorphic Cu on W(110)", "series": ["Adatoms on two layers of pseudomorphic Cu on W(110), in which the adatom changes", "Mo adatoms on W(110), with a pseudomorphic cap beneath them, in which the cap changes"], "substrate": "The cell has Cu₃₂W₄₈ and one adatom, in 10.95 × 10.95 Å at 109°, and is 24.4 Å high. It was cut from the bcc crystal (a = 3.162 Å in r²SCAN+rVV10), with close-packed rows along x, and its lowest 32 atoms are held. The added element's arrangement is a chosen model, begun on the sites that continue the metal's own stacking, and wasn't compared with others, such as mixed, clustered or misfitted ones. The clean slab was relaxed in each semilocal method, also from one random shake, after which it distorted by up to 0.60 Å in r²SCAN+rVV10 (which lowers the cell by 0.25 eV). Each method keeps its own lowest structure, and the others' began from r²SCAN+rVV10's. No other reconstruction was tried, whatever the real face does.", "method": {"r²SCAN+rVV10": "Plane-wave PAW in the DFT code, with a cutoff of 450 eV (the middle of a smooth one), 3 × 3 k-points centred on Γ, Gaussian smearing of 0.15 eV extrapolated to zero, and a dipole correction. Spin is collinear, with a free moment. Each site and saddle is converged to 0.03 eV/Å on DFT's own forces, and each saddle's DFT curvature along its path is negative or nearly zero, unless a doubt says otherwise. Forces had an SCF tolerance of 1e-6 eV an atom, which is looser than the default. Each energy had the default, and the program's search for lower electronic states.", "PBEsol": "Converged in the same way at its own lattice constant (-0.2%), with a cutoff of 420 eV. Its points began at r²SCAN+rVV10's, and it had no search of its own for other sites or paths.", "RPBE": "Converged in the same way at its own lattice constant (+1.1%), with a cutoff of 420 eV. r²SCAN+rVV10's points didn't give its barriers, so it had a search of its own, from those paths.", "search": "The learned potential PET-MAD-S v1.6.0, corrected to this case's 36 r²SCAN+rVV10 points, proposed the structures. From 18 unlike places it found 0 sites and traced 0 paths between sites. Exchange with the surface's atoms isn't covered. Every energy here is DFT's, but which sites a saddle joins, and the stability of each point in other directions, rest on that corrected potential.", "left_out": "The energies have no zero-point or thermal part, and no spin–orbit coupling. The cell is neutral, and the surface has no defects but those named."}, "known_errors": ["No measurement on a strained, capped, alloyed or partly covered metal was compared. Against 87 measured barriers on flat faces, mostly of metals, r²SCAN+rVV10's median error is 26% (0.08 eV), more often too high than too low, which misses our mark of 20%. Between cases that share an adatom or a substrate and differ by over 0.1 eV, it has the right order in 169 of 186 pairs, with a mean error of 47% of the mean difference. The measurements have errors too, and those of different laboratories sometimes differ severalfold. On the 67 that all three have, the median errors are 25% in r²SCAN+rVV10, 26% in PBEsol and 19% in RPBE.", "Against 26 measured adsorption energies of metal atoms, nearly all on metals, r²SCAN+rVV10's median error is 26% (0.53 eV; always guessing the measured median gives 15%), and it binds too strongly in 21. That misses our mark of 10%.", "A harder search from other starts, begun on another potential, was made for 24 random cases of this sort. It changed none of 31 barriers by over 0.03 eV, and 2 more had a value in only one of the searches. Rearranged structures are only met by chance, and it met one over 0.1 eV below the usual search's lowest in 1 of those cases. In one its lowest site was 1.6 eV (20%) higher.", "In 15 random cases on flat metals, two more layers with a finer k-mesh and more vacuum changed barriers by a mean of 0.01 eV (2% of their mean size) and at most 0.03 eV, and adsorption energies by a mean of 0.04 eV (1% or less of their mean size) and at most 0.14 eV. In 1 case the larger cell gave no barrier. In one more the two cells' lowest sites were unlike structures, 2.8 eV apart.", "In 11 random cases on flat metals, a wider cell changed barriers by a mean of 0.01 eV (3% of their mean size) and at most 0.07 eV, and adsorption energies by a mean of 0.04 eV (1% of their mean size) and at most 0.11 eV. In one more the two cells' lowest sites were unlike structures, 1.1 eV apart."], "meanings": "An adsorption energy is from the clean slab and the free atom, and is negative where the atom binds. A barrier for hopping is the highest saddle on the lowest route that was found from the adatom's lowest site to a copy of it, less that site's energy. A structure counts as rearranged, and not as a site, if an atom of the slab has left its place, or if the adatom lies over 2 Å below where it would touch the slab from above (by covalent radii).", "doubts": ["Some of these results are doubtful; see the notes after them."], "not_found": ["r²SCAN+rVV10 has no barrier for hopping in the easiest direction, as the starts that were followed sank or reacted on the learned potential. That is no proof that DFT has no site on the surface.", "RPBE has no barrier for hopping in the easiest direction, as the starts that were followed sank or reacted on the learned potential. That is no proof that DFT has no site on the surface.", "The adsorption energy in the rearranged structure isn't given in r²SCAN+rVV10 and PBEsol, as the adatom seems to set off a change of the whole top layer, which the clean slab lacks."], "sites_and_saddles_in_r²SCAN+rVV10": {"rearranged structure": {"place": "beneath the surface", "nearest_neighbours_A": "1 W at 2.53, 1 Cu at 2.65, 1 W at 2.68, 1 Cu at 2.69, 1 Cu at 2.71, 2 Cu at 2.77, 1 Cu at 2.82, 1 Cu at 2.88, 1 W at 2.88", "height_over_the_clean_slab's_outermost_atom_A": -1.72, "most_displaced_atom_of_the_slab": "Cu, by 2.39 Å, with its neighbours 1 Cu at 2.39, 1 Cu at 2.42, 1 Cu at 2.44, 1 W at 2.51, 1 Cu at 2.51, 1 W at 2.62, 1 Cu at 2.64, 1 Mo at 2.77, 1 Cu at 2.80, 1 W at 2.81 Å", "adatom's_Bader_charge_e": 0.39, "adatom's_Hirshfeld_moment_muB": 0.0, "change_in_the_work_function_eV": 0.16, "atoms_around_the_adatom_A": "Mo 0.00 0.00 0.00; W 0.97 1.00 -2.11; Cu 0.90 -1.48 2.00; W -0.85 -1.50 -2.05; Cu -1.46 -1.39 1.79; Cu -1.81 1.21 1.62; Cu 0.85 -2.63 -0.12; Cu 1.81 0.67 1.99; Cu -2.81 -0.26 -0.02; Cu 2.16 1.91 -0.06; W -1.76 1.06 -2.02; Cu 2.85 -0.70 0.14; Cu 0.45 2.53 1.59; Cu -1.21 2.85 -0.02; W 1.89 -1.55 -2.13; Cu -1.78 -2.83 -0.09; W 0.05 3.60 -2.12; Cu -0.18 -3.82 1.69"}}, "clean_surface": {"work_function_eV": {"r²SCAN+rVV10": 4.23, "PBEsol": 4.31, "RPBE": 4.03}, "top_layer's_d_band_centre_from_the_Fermi_level_eV": {"r²SCAN+rVV10": {"Cu": -2.3}}}, "free_atom": {"moment_muB": {"r²SCAN+rVV10": 6.0, "PBEsol": 6.0, "RPBE": 6.0}}, "notes_on_the_results": {"doubts": ["At the rearranged structure an atom far from the adatom has moved by 0.4 Å, so its energy probably depends on the cell's size."]}, "run_times": ["r²SCAN+rVV10 relaxation of a bulk metal in the DFT code (1 atoms): 9 s on 8 vCPUs (AMD EPYC).", "r²SCAN+rVV10 relaxation of a clean slab (80 atoms): 672 s on 16 vCPUs (AMD EPYC).", "search for sites and paths on the learned potential PET-MAD-S v1.6.0 (81 atoms): 792 s on 8 vCPUs (AMD EPYC).", "r²SCAN+rVV10 single points that steer the search in the DFT code, 16 runs (81 atoms): 275 to 888 s each on 16 vCPUs (AMD EPYC, AMD EPYC 9755, Intel Xeon).", "search for sites and paths on the learned potential PET-MAD-S v1.6.0, corrected to the DFT points so far, 7 runs (81 atoms): 54 to 2,734 s each on 8 vCPUs (AMD EPYC, Intel Xeon).", "r²SCAN+rVV10 points that settle a minimum, and its search for lower states, in the DFT code (81 atoms): 1,978 s on 16 vCPUs (Intel Xeon).", "r²SCAN+rVV10 single point of a clean slab, with the search for lower states, in the DFT code (80 atoms): 781 s on 16 vCPUs (AMD EPYC).", "r²SCAN+rVV10 states of a free atom in the DFT code (1 atoms): 25 s on 8 vCPUs (AMD EPYC).", "PBEsol relaxation of a bulk metal in the DFT code (1 atoms): 8 s on 8 vCPUs (AMD EPYC).", "PBEsol relaxation of a clean slab, 2 runs (80 atoms): 79 to 323 s each on 16 vCPUs (AMD EPYC).", "PBEsol single point of a clean slab, with the search for lower states, in the DFT code (80 atoms): 366 s on 16 vCPUs (AMD EPYC).", "PBEsol states of a free atom in the DFT code (1 atoms): 10 s on 8 vCPUs (AMD EPYC).", "PBEsol points that settle a minimum, and its search for lower states, in the DFT code (81 atoms): 987 s on 16 vCPUs (Intel Xeon).", "RPBE relaxation of a bulk metal in the DFT code (1 atoms): 7 s on 8 vCPUs (AMD EPYC).", "RPBE relaxation of a clean slab, 2 runs (80 atoms): 57 to 346 s each on 16 vCPUs (AMD EPYC).", "RPBE single point of a clean slab, with the search for lower states, in the DFT code (80 atoms): 919 s on 16 vCPUs (AMD EPYC 9755).", "RPBE states of a free atom in the DFT code (1 atoms): 9 s on 8 vCPUs (AMD EPYC).", "RPBE points that settle a minimum, and its search for lower states, in the DFT code, 2 runs (81 atoms): 519 to 1,350 s each on 16 vCPUs (AMD EPYC, Intel Xeon).", "RPBE single points that steer the search in the DFT code, 2 runs (81 atoms): 95 to 204 s each on 16 vCPUs (Intel Xeon)."]}